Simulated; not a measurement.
{"formula": "C3H10N10O2", "space_group": "P-1", "property": "refractive index and optical absorption", "method": {"name": "r²SCAN+rVV10 by independent particles, moved to HSE06's gap, without excitons, local fields, phonons or spin–orbit coupling", "program": "dft", "known_error": "In our tests on three crystals of molecules or rare-gas atoms the refractive index was 6 to 9% too high, partly because their relaxed cells are denser than the measured ones."}, "notes": ["Local fields, which are strong in a molecule or a molecular ion, would lower the index most along its bonds, and can halve the birefringence, though they hardly changed a carbonate's.", "The onsets rest on HSE06's gap, which is too narrow in such crystals, and leave out excitons, which lower a real edge and so take back much of that error, or reverse it. In our two tests, that gap lay 0.3 and 0.4 eV above the measured edge of absorption.", "Coordinates of k are in the reciprocal axes of the conventional cell.", "The remaining notes are on the crystal's structure and ground state.", "In a crystal of molecules, the gap in r²SCAN+rVV10 was typically 35 to 45% narrower than by G₀W₀ in our tests."], "values": {"refractive_index_at_long_wavelengths": 1.74, "electronic_permittivity": 3.03, "refractive_index_at_589_nm": 1.78, "refractive_index_at_589_nm_by_polarisation": {"at 27° from a": 1.49, "at 33° from b": 1.84, "at 42° from c": 1.98}, "birefringence_at_long_wavelengths": 0.437, "birefringence_at_589_nm": 0.495, "abbe_number": 24, "onset_of_direct_absorption_at_1_per_μm_eV": 4.41, "onset_above_band_gap_eV": 0.03, "onset_of_direct_absorption_at_10_per_μm_eV": 4.45, "direct_absorption_at_589_nm_per_μm": 0, "efficiency_of_an_ideal_solar_cell_0.5_μm_thick_by_direct_absorption_percent": 0.0}, "structure": {"cell": {"a": 3.606, "b": 8.427, "c": 14.058, "alpha": 91.41, "beta": 93.23, "gamma": 96.71}, "sites": [["C", "2i", 0.037, 0.2544, 0.1816], ["C", "2i", 0.3858, 0.3601, 0.6448], ["C", "2i", 0.4077, 0.78, 0.0449], ["H", "2i", 0.1511, 0.2162, 0.4478], ["H", "2i", 0.2305, 0.8035, 0.4932], ["H", "2i", 0.1834, 0.5306, 0.5633], ["H", "2i", 0.1996, 0.8184, 0.0908], ["H", "2i", 0.2659, 0.5779, 0.238], ["H", "2i", 0.2753, 0.1234, 0.609], ["H", "2i", 0.3469, 0.7817, 0.2665], ["H", "2i", 0.3736, 0.1206, 0.9608], ["H", "2i", 0.4725, 0.6021, 0.6634], ["H", "2i", 0.5209, 0.6749, 0.0723], ["O", "2i", 0.1162, 0.9604, 0.2383], ["O", "2i", 0.4357, 0.0615, 0.3672], ["N", "2i", 0.0241, 0.5913, 0.8321], ["N", "2i", 0.0254, 0.2606, 0.5044], ["N", "2i", 0.0954, 0.8402, 0.8936], ["N", "2i", 0.1961, 0.5878, 0.9162], ["N", "2i", 0.2253, 0.2263, 0.2657], ["N", "2i", 0.2345, 0.7355, 0.9511], ["N", "2i", 0.2367, 0.2356, 0.5881], ["N", "2i", 0.2563, 0.0791, 0.2881], ["N", "2i", 0.3436, 0.5083, 0.6217], ["N", "2i", 0.4258, 0.6703, 0.275]], "relaxed_in": "r²SCAN+rVV10", "starting_structure": "a measured one from the Crystallography Open Database"}, "ground_state": {"method": "r²SCAN+rVV10", "program": "dft", "energy_above_hull_meV_per_atom": 324, "magnetic_order": "none"}, "notes_on_the_results": {"notes": ["Every transition is moved up by 0.91 eV, which makes the least direct gap 4.39 eV, as in HSE06. That is also its band gap.", "The transition across r²SCAN+rVV10's least direct gap, at the zone-boundary point k = (0.5, 0, 0), is forbidden or nearly so: its Kane energy 2|p|²/m is under 0.01 eV. The first transition at that point whose mean Kane energy is 1 eV or more lies 0.08 eV higher. But absorption is strong just above that gap, so the transition across the least direct gap doesn't describe the edge.", "Some polarisation reaches 1 per μm at 4.40 eV, and at 5.32 eV all of them do, a spread of 0.92 eV. The first polarisation lies at 41° from c and the last at 42° from a, 70° apart.", "Up to 11 eV, the mean ε₂, smoothed by 0.1 eV, has 5 peaks, of which the lowest in energy and the most prominent are 3.7 at 4.6 eV, 1.6 at 5.4 eV, 1.8 at 6.3 eV and 3.8 at 7.6 eV.", "The remaining notes are on the crystal's structure and ground state.", "Its volume ends 6% smaller than in the measured structure from which it began. The calculation leaves out thermal and zero-point expansion."]}, "run_times": {"this_property": ["HSE06 single point with band energies (50 atoms, 18 k-points, bands at 6 k-points): 49 s on 16 vCPUs (Intel Xeon).", "r²SCAN+rVV10 single point with independent-particle optics (50 atoms, 42 k-points, 195 bands, k·p interpolation between the k-points): 40 s on 16 vCPUs (Intel Xeon).", "r²SCAN+rVV10 single point with independent-particle optics (50 atoms, 42 k-points, 1 k-point for the optics, 68 empty bands): 16 s on 16 vCPUs (AMD EPYC).", "Together these used 28 vCPU-minutes."]}}